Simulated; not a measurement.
{"formula": "Mo4Ni2C", "space_group": "Fd-3m", "property": "relaxed structure and formation energy", "method": {"name": "r²SCAN", "program": "dft", "known_error": "On alloys and other crystals with few anions or none in our tests, it missed measured formation enthalpies by 0.05 eV per atom and volumes by 1.5% on average. Its competing phases and elements may have used one too. Put on one zero, their energies agreed within 0.13 meV per atom in nine of ten, but about one magnetic run in fifty ended in another state."}, "notes": ["A learned potential took the relaxation's first steps, and DFT finished it. No distortion of lower symmetry was looked for, except any that an order of spins or orbitals brings, so the crystal may be unstable against one.", "The hull is built from a list of measured and predicted phases of these elements, in the same method. Most of those were relaxed by a learned potential and then loosely by DFT, which in a few left the potential's cell as it was.", "In our tests the cohesive energies of 22 transition metals missed by 0.4 eV per atom on average, and a compound carries its elements' errors in proportion.", "The states at the Fermi level are averaged over about 0.1 eV.", "A label such as Mo1 counts that element's sites, in the structure's order.", "The formation energy is relative to bcc Mo, ferromagnetic fcc Ni and graphite.", "Our list of phases has no other structure of this formula, so none was compared."], "values": {"formation_energy_eV_per_atom": -0.096, "energy_above_hull_meV_per_atom": 0, "cohesive_energy_eV_per_atom": 5.73, "band_gap_eV": 0.0, "states_at_fermi_level_per_eV_per_atom": 0.66, "unenhanced_sommerfeld_coefficient_mJ_per_K2_per_mol_of_atoms": 1.56, "density_g_per_cm3": 9.61, "volume_Å3_per_atom": 12.66, "magnetic_order": "none", "dimensions_of_bonding": 3, "is_polar": false, "nearest_neighbours_Å": {"Mo–C": 2.12, "Mo–Ni": 2.43}, "neighbours": {"Mo1": "6 Ni at 2.43 Å and 6 Mo at 2.88 Å [icosahedron]", "Mo2": "2 C at 2.12 Å (140° apart), 4 Ni (2 at 2.68 and 2 at 2.88 Å) and 10 Mo (2 at 2.88, 4 at 2.97 and 4 at 3.01 Å)", "Ni": "9 Mo (3 at 2.43, 3 at 2.68 and 3 at 2.88 Å) and 3 Ni at 2.62 Å [icosahedron]", "C": "6 Mo at 2.12 Å [CMo₆ octahedron]"}, "lowest_mixture_of_other_formulas": [{"formula": "Mo6Ni6C", "space_group": "Fd-3m", "share_of_atoms": 0.619, "formation_energy_eV_per_atom": -0.077, "structure_is_from": "the Materials Project"}, {"formula": "Mo2C", "space_group": "Pbcn", "share_of_atoms": 0.286, "formation_energy_eV_per_atom": -0.132, "structure_is_from": "the Materials Project"}, {"formula": "Mo", "share_of_atoms": 0.095}], "energy_above_that_mixture_meV_per_atom": -11}, "structure": {"origin_choice": 2, "cell": {"a": 11.235}, "sites": [["Mo", "16c", 0, 0, 0], ["Mo", "48f", 0.4353, 0.125, 0.125], ["Ni", "32e", 0.2073, 0.2073, 0.2073], ["C", "16d", 0.5, 0.5, 0.5]], "relaxed_in": "r²SCAN", "before_relaxation": {"source": "a calculated one from the Materials Project", "space_group": "Fd-3m", "origin_choice": 2, "cell": {"a": 11.239}, "sites": [["Mo", "16c", 0, 0, 0], ["Mo", "48f", 0.4354, 0.125, 0.125], ["Ni", "32e", 0.2073, 0.2073, 0.2073], ["C", "16d", 0.5, 0.5, 0.5]]}}, "notes_on_the_results": {"notes": ["The relaxed crystal is itself among the listed phases, one from the Materials Project, and the Materials Project or the COD lists a sample in its space group.", "No lower state came from starting with parallel or opposed spins."]}, "run_times": {"relaxation_and_ground_state": ["The learned potential PET-OMat, first guess at the structure, which DFT may not use (28 atoms): 12 s on 4 vCPUs (AMD EPYC).", "r²SCAN single point, 3 runs (28 atoms): from 19 s (128 k-points, light settings) to 24 s (3×3×3 k-mesh, spin-polarised) on 4 vCPUs (AMD EPYC), summing to 63 s.", "r²SCAN single point, 9 runs: from 10 s (28 atoms, 5×5×5 k-mesh, spin-polarised, light settings) to 76 s (56 atoms, 64 k-points, spin-polarised, light settings) on 16 vCPUs (AMD EPYC), summing to 4.0 min.", "r²SCAN relaxation (28 atoms, 5×5×5 k-mesh, 5 steps): 12 s on 16 vCPUs (AMD EPYC).", "r²SCAN single point with band energies (28 atoms, 5×5×5 k-mesh, bands at 47 k-points): 19 s on 16 vCPUs (AMD EPYC).", "Together these used 76 vCPU-minutes."]}}